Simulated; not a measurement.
{"formula": "Rb2Mn2InCl7", "space_group": "I4/mmm", "property": "effective masses", "method": {"name": "r²SCAN+U+rVV10 without spin–orbit coupling or phonons, as the bare bands' conductivity masses, averaged over each edge's carriers at 300 K", "program": "The DFT code and BoltzTraP2 26.3.1", "known_error": "We have no test on magnets, whose masses depend strongly on the functional and the U."}, "notes": ["A carrier's mass is the harmonic mean over directions.", "The distance to the next band is the least at one k-point, among the states within 0.1 eV of the edge.", "Spin–orbit coupling on its heavy atoms can change the masses markedly.", "Spin–orbit coupling splits a degenerate valence top, and can make the holes' density-of-states mass lighter.", "The moments are held in their order, which a real crystal may have lost at 300 K. Another order, even of nearly the same energy, can halve or double a heavy mass.", "These masses can depend strongly on the U, and with the same U two codes differed by a quarter in one of our tests. Real carriers in such a crystal may hop as small polarons, which are left out.", "The remaining notes are on the crystal's structure and ground state.", "In our tests on five chlorides and bromides, the gap in r²SCAN with a U was up to 1.5 eV too narrow.", "r²SCAN+U+rVV10 can choose the wrong magnetic order, or give one to a crystal that really has none."], "structure": {"cell": {"a": 5.003, "c": 25.946}, "sites": [["Rb", "4e", 0, 0, 0.1812], ["Mn", "4e", 0, 0, 0.4022], ["In", "2a", 0, 0, 0], ["Cl", "2b", 0, 0, 0.5], ["Cl", "4e", 0, 0, 0.306], ["Cl", "8g", 0, 0.5, 0.0938]], "relaxed_in": "r²SCAN+U+rVV10 (U = 1.7 eV on Mn)", "starting_structure": "a calculated one from the Alexandria database"}, "values": {"electron_mass_mₑ": 1.2, "electron_masses_by_direction_mₑ": {"in the ab plane": 1.0, "along c": 1.9}, "electron_density_of_states_mass_mₑ": 1.1, "effective_density_of_conduction_states_at_300_K_per_cm3": 3e+19, "distance_to_the_next_conduction_band_of_its_spin_eV": 0.08, "hole_mass_mₑ": 2.3, "hole_masses_by_direction_mₑ": {"in the ab plane": 1.6, "along c": 17}, "hole_density_of_states_mass_mₑ": 4.7, "effective_density_of_valence_states_at_300_K_per_cm3": 2.6e+20, "distance_to_the_next_valence_band_of_its_spin_eV": 0.0}, "ground_state": {"method": "r²SCAN+U+rVV10", "program": "dft", "energy_above_hull_meV_per_atom": 23, "magnetic_order": "antiferromagnetic"}, "notes_on_the_results": {"notes": ["Two bands of one spin meet at the valence top, to within 5 meV.", "The magnetic cell is twice as large as the crystal's primitive cell. That folds the bands, so the next band can be the same one, brought from another wavevector."]}, "run_times": {"this_property": ["r²SCAN+U+rVV10 single point with band energies, 6 runs (24 atoms, 64 k-points, spin-polarised): from 84 s (bands at 1 k-point) to 6.2 min (bands at 320 k-points) on 16 vCPUs (Intel Xeon), summing to 22 min.", "BoltzTraP2, band interpolation and Boltzmann transport (24 atoms, 32 bands, 395 irreducible k-points): 7 s on 4 vCPUs (Intel Xeon).", "Together these used 5.7 vCPU-hours."]}}